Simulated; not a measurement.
{"formula": "Mn2Ni9Ir", "space_group": "P4/mmm", "property": "magnetocrystalline anisotropy and orbital moments", "method": {"name": "r²SCAN with spin–orbit coupling, in the projected form, by second variation, summed by tetrahedra", "program": "dft", "known_error": "On 20 ferromagnetic metals in our tests, given their measured structures and orders, it had the measured easy direction for 16 and the anisotropy constant within a factor of two for 10, but another order can reverse its sign. r²SCAN has no unique form for spins that can tilt. On 60 random magnets with small cells, in the DFT code but with smearing, older PAW data and coarser k-meshes, the spin–orbit part in its multicollinear form, which we trust less, differed from the projected form's by a median of 21%, and had the other sign for 6. In the projected form, second variation came within 10% of self-consistent runs for 56 of the 58 of those that had both."}, "notes": ["The anisotropy field is 2K/M, the magnetic hardness is √(K/μ₀M²), and the bound on the energy product is for a coercivity as large as that field.", "With so heavy an element, second variation can be a third off a self-consistent result.", "The anisotropy is for 0 K, and includes the dipolar energy. We haven't tested the orbital moments against measurements.", "An element's sites are numbered as they come in the structure.", "The remaining notes are on the crystal's structure and ground state.", "The magnetic orders were compared without spin–orbit coupling, which is strong on Ir, and can change which is lowest.", "r²SCAN can give a metal moments that are too large, or that the real one lacks, and can choose the wrong order."], "structure": {"cell": {"a": 3.57, "c": 10.723}, "sites": [["Mn", "2g", 0, 0, 0.3373], ["Ni", "1c", 0.5, 0.5, 0], ["Ni", "2e", 0, 0.5, 0.5], ["Ni", "2h", 0.5, 0.5, 0.3334], ["Ni", "4i", 0, 0.5, 0.1675], ["Ir", "1a", 0, 0, 0]], "relaxed_in": "r²SCAN", "starting_structure": "a calculated one from the Alexandria database"}, "values": {"anisotropy_constant_MJ_per_m3": 2.08, "anisotropy_energy_meV_per_magnetic_atom": 0.16, "easy_axis": "c", "direction_is_clear_of_the_k_point_error": true, "anisotropy_field_T": 4.0, "magnetic_hardness_parameter": 1.24, "bound_on_the_energy_product_kJ_per_m3": 339, "spin_magnetisation_T": 1.3, "orbital_moments_μB": {"spins along c": {"Mn": 0.014, "Ni1": 0.044, "Ni2": 0.04, "Ni3": 0.038, "Ni4": 0.047, "Ir": 0.178}, "spins along a": {"Mn": 0.015, "Ni1": 0.063, "Ni2": 0.038, "Ni3": 0.041, "Ni4": 0.046, "Ir": 0.201}}}, "ground_state": {"method": "r²SCAN", "program": "dft", "energy_above_hull_meV_per_atom": 17, "magnetic_order": "ferromagnetic"}, "notes_on_the_results": {"notes": ["Spin–orbit coupling is added to the collinear state by second variation. In r²SCAN the spin moments within atomic spheres are Mn 3.62, Ni1 0.88, Ni2 0.78, Ni3 0.82, Ni4 0.88, Ir 0.96 μB. The magnetic atoms are taken to be those of Mn, Ni1, Ni2, Ni3 and Ni4.", "The easy axis is c. Spins at right angles to it, along a, cost 0.161 meV per magnetic atom more, so K = 2.08 MJ/m³, to within about 0.12 from the k-points and how they are summed. Within the plane, a is easier than [110] by 0.026 meV per magnetic atom.", "In meV per magnetic atom, the energy along a less that along c is made of +0.145 from spin–orbit coupling in second variation with smearing, +0.019 from removing the smearing and −0.003 from the dipolar fields between the atoms (without a sample's shape). Half the change in each element's spin–orbit energy is Mn +0.003, Ni −0.053, Ir +0.153. That splits what two elements cause together equally between them, and would add up to the first part if second order were exact.", "Orbital moments are means over a site's atoms, projected on orthogonalised (Löwdin) atomic orbitals, in second variation, and positive where parallel to the atom's spin.", "The dipolar part is summed over the spin density of the run without spin–orbit coupling. It leaves out each atom's field on itself, taking an atom to be all the points that lie nearest to it.", "In its projected form, r²SCAN sees the spin density only along the direction that is being tested, so a tilt of the spins away from that direction has no exchange field.", "The finest k-mesh has 7,776 points. The directions' energies are summed on it by tetrahedra, which have no smearing but converge more slowly with the k-mesh. The density, the spin and orbital moments and the elements' shares have a Gaussian smearing of 0.1 eV. The PAW data and the cutoff, of 627 eV, are the defaults of the DFT code."]}, "run_times": {"this_property": ["r²SCAN single point (12 atoms, 288 k-points, spin-polarised): 41 s on 4 vCPUs (Intel Xeon).", "NumPy and SciPy, dipolar sum over the spin density: 9 s on 4 vCPUs (Intel Xeon).", "r²SCAN single point with force-theorem magnetic anisotropy, continued from the converged state, 2 runs (12 atoms, 288 k-points, spin-polarised): 7.4 min (2,304-point k-mesh for the non-self-consistent bands) and 12 min (7,776-point k-mesh for the non-self-consistent bands) on 4 vCPUs (Intel Xeon).", "Together these used 81 vCPU-minutes."]}}